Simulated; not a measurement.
{"series": "Guests on As's site in InAs (F-43m)", "what_changes": "the guest", "about": "These values are gathered from the members' own records, and the series may have further members that aren't given here. A pair of members is compared in the methods that have both. The methods disagree on it if two put it in opposite orders, each by more than any stated margin, and it's otherwise too close to tell if one is within that margin. Signs are counted likewise. A percentage is null where the mean size is within the margin. Agreement between methods doesn't show that they're right.", "quantities": [{"quantity": "the donor level, at which it stops being positive, in eV below the conduction-band bottom", "methods_and_checks": ["Each member is one guest atom in a supercell at one k-point, corrected for the cell's size, and usually by a larger cell in r²SCAN, which in narrow gaps has four. With VASP its structures were searched for in PBEsol and relaxed in r²SCAN, with rVV10 where that is named. The hybrids HSE06 and DD-RSH-CAM, in our DFT code, start mainly from those and from each other's, and r²SCAN's levels are set against HSE06's band edges, so the three aren't independent. Spin–orbit coupling is left out. Where an element has several sites, members may be on different ones. A value that isn't settled is left out, and the members' own records have further doubts. On 104 measured levels r²SCAN was 14% of the gap off on average, which passed our mark. It missed on 3d metals on a site and in Ge. On 105 measured levels HSE06 was 13% of the gap off on average, which passed our mark. It missed on 3d metals on a site, on interstitials and in Ge. On 98 measured levels DD-RSH-CAM was 16% of the gap off on average, which passed our mark. It missed on 3d metals on a site, on interstitials, in Ge, on single acceptors, on interstitial hydrogen and on 3d metals. The tests of the method as it's run here weren't blind: the calculation, and our rules for which values count, were refined after results on those cases had been seen, though nothing was fitted to them. In earlier blind tests against measurement, all three passed our mark on hydrogen and missed it on single donors, and r²SCAN passed it on 3d metals and missed it on single acceptors. A level in the gap is never negative, so the tally of signs says nothing here."], "members": [{"member": "H", "note": "It is (+2/0) in r²SCAN+rVV10. It isn't settled in HSE06 and DD-RSH-CAM.", "r²SCAN+rVV10": 0.1}, {"member": "B", "note": "None is counted, though there may be one, in each method."}, {"member": "C", "note": "None was found in each method."}, {"member": "N", "note": "None was found in each method."}, {"member": "O", "note": "A hydrogen-like model gives it in each method.", "r²SCAN+rVV10": 0.0, "HSE06": 0.0, "DD-RSH-CAM": 0.0}, {"member": "F", "note": "It is (+2/0) in r²SCAN+rVV10. It isn't settled in HSE06 and DD-RSH-CAM.", "r²SCAN+rVV10": 0.11}, {"member": "Si", "note": "None was found in each method."}, {"member": "P", "note": "None was found in each method."}, {"member": "S", "note": "A hydrogen-like model gives it in each method.", "r²SCAN+rVV10": 0.0, "HSE06": 0.0, "DD-RSH-CAM": 0.0}, {"member": "Cl", "note": "A hydrogen-like model gives it in each method.", "r²SCAN+rVV10": 0.0, "HSE06": 0.0, "DD-RSH-CAM": 0.0}, {"member": "Ge", "note": "None was found in r²SCAN+rVV10 and HSE06. None is counted, though there may be one, in DD-RSH-CAM."}, {"member": "Se", "note": "A hydrogen-like model gives it in each method.", "r²SCAN+rVV10": 0.0, "HSE06": 0.0, "DD-RSH-CAM": 0.0}, {"member": "Br", "note": "A hydrogen-like model gives it in each method.", "r²SCAN+rVV10": 0.0, "HSE06": 0.0, "DD-RSH-CAM": 0.0}, {"member": "Sn", "note": "It isn't settled in r²SCAN+rVV10.", "HSE06": 0.34, "DD-RSH-CAM": 0.38}, {"member": "Sb", "note": "None was found in each method."}, {"member": "Te", "note": "A hydrogen-like model gives it in each method.", "r²SCAN+rVV10": 0.0, "HSE06": 0.0, "DD-RSH-CAM": 0.0}, {"member": "I", "note": "A hydrogen-like model gives it in each method.", "r²SCAN+rVV10": 0.0, "HSE06": 0.0, "DD-RSH-CAM": 0.0}, {"member": "Bi", "note": "None was found in r²SCAN+rVV10 and HSE06. None is counted, though there may be one, in DD-RSH-CAM."}], "agreement": {"margin": 0.05, "all methods": {"on_each_member's_sign": {"agree": 1, "disagree": 0, "too_close_to_tell": 7}, "on_each_pair's_order": {"agree": 7, "disagree": 0, "too_close_to_tell": 21}}, "HSE06 against r²SCAN+rVV10": {"on_each_member's_sign": {"agree": 0, "disagree": 0, "too_close_to_tell": 7}, "on_each_pair's_order": {"agree": 0, "disagree": 0, "too_close_to_tell": 21}, "mean_difference": 0.0, "mean_absolute_difference_as_percent_of_the_mean_size": null, "mean_absolute_difference_in_changes_between_members_as_percent_of_their_mean_size": null}, "DD-RSH-CAM against r²SCAN+rVV10": {"on_each_member's_sign": {"agree": 0, "disagree": 0, "too_close_to_tell": 7}, "on_each_pair's_order": {"agree": 0, "disagree": 0, "too_close_to_tell": 21}, "mean_difference": 0.0, "mean_absolute_difference_as_percent_of_the_mean_size": null, "mean_absolute_difference_in_changes_between_members_as_percent_of_their_mean_size": null}}}, {"quantity": "the acceptor level, at which it turns negative, in eV above the valence-band top", "methods_and_checks": ["Each member is one guest atom in a supercell at one k-point, corrected for the cell's size, and usually by a larger cell in r²SCAN, which in narrow gaps has four. With VASP its structures were searched for in PBEsol and relaxed in r²SCAN, with rVV10 where that is named. The hybrids HSE06 and DD-RSH-CAM, in our DFT code, start mainly from those and from each other's, and r²SCAN's levels are set against HSE06's band edges, so the three aren't independent. Spin–orbit coupling is left out. Where an element has several sites, members may be on different ones. A value that isn't settled is left out, and the members' own records have further doubts. On 104 measured levels r²SCAN was 14% of the gap off on average, which passed our mark. It missed on 3d metals on a site and in Ge. On 105 measured levels HSE06 was 13% of the gap off on average, which passed our mark. It missed on 3d metals on a site, on interstitials and in Ge. On 98 measured levels DD-RSH-CAM was 16% of the gap off on average, which passed our mark. It missed on 3d metals on a site, on interstitials, in Ge, on single acceptors, on interstitial hydrogen and on 3d metals. The tests of the method as it's run here weren't blind: the calculation, and our rules for which values count, were refined after results on those cases had been seen, though nothing was fitted to them. In earlier blind tests against measurement, all three passed our mark on hydrogen and missed it on single donors, and r²SCAN passed it on 3d metals and missed it on single acceptors. A level in the gap is never negative, so the tally of signs says nothing here."], "members": [{"member": "H", "note": "None is counted, though there may be one, in r²SCAN+rVV10. It isn't settled in HSE06 and DD-RSH-CAM."}, {"member": "B", "note": "It is probably shallower than is given in r²SCAN+rVV10. It isn't settled in HSE06 and DD-RSH-CAM.", "r²SCAN+rVV10": 0.1}, {"member": "C", "note": "A hydrogen-like model gives it in each method.", "r²SCAN+rVV10": 0.02, "HSE06": 0.02, "DD-RSH-CAM": 0.02}, {"member": "N", "note": "None was found in each method."}, {"member": "O", "note": "None was found in each method."}, {"member": "F", "note": "None is counted, though there may be one, in r²SCAN+rVV10. It isn't settled in HSE06 and DD-RSH-CAM."}, {"member": "Si", "note": "A hydrogen-like model gives it in r²SCAN+rVV10. A spread carrier makes it less sure in HSE06 and DD-RSH-CAM.", "r²SCAN+rVV10": 0.02, "HSE06": 0.18, "DD-RSH-CAM": 0.25}, {"member": "P", "note": "None was found in each method."}, {"member": "S", "note": "None is counted, though there may be one, in each method."}, {"member": "Cl", "note": "None was found in each method."}, {"member": "Ge", "note": "It is probably shallower than is given in r²SCAN+rVV10. A spread carrier makes it less sure in HSE06 and DD-RSH-CAM.", "r²SCAN+rVV10": 0.12, "HSE06": 0.18, "DD-RSH-CAM": 0.25}, {"member": "Se", "note": "None is counted, though there may be one, in each method."}, {"member": "Br", "note": "None was found in each method."}, {"member": "Sn", "note": "It rests on a trapped carrier's orbital in r²SCAN+rVV10.", "r²SCAN+rVV10": 0.4, "HSE06": 0.37, "DD-RSH-CAM": 0.44}, {"member": "Sb", "note": "None was found in each method."}, {"member": "Te", "note": "None is counted, though there may be one, in each method."}, {"member": "I", "note": "None is counted, though there may be one, in each method."}, {"member": "Bi", "note": "None was found in r²SCAN+rVV10 and HSE06. None is counted, though there may be one, in DD-RSH-CAM."}], "agreement": {"margin": 0.05, "all methods": {"on_each_member's_sign": {"agree": 2, "disagree": 0, "too_close_to_tell": 2}, "on_each_pair's_order": {"agree": 4, "disagree": 0, "too_close_to_tell": 2}}, "HSE06 against r²SCAN+rVV10": {"on_each_member's_sign": {"agree": 2, "disagree": 0, "too_close_to_tell": 2}, "on_each_pair's_order": {"agree": 4, "disagree": 0, "too_close_to_tell": 2}, "mean_difference": 0.0475, "mean_absolute_difference_as_percent_of_the_mean_size": 44.6, "mean_absolute_difference_in_changes_between_members_as_percent_of_their_mean_size": 50.8}, "DD-RSH-CAM against r²SCAN+rVV10": {"on_each_member's_sign": {"agree": 2, "disagree": 0, "too_close_to_tell": 2}, "on_each_pair's_order": {"agree": 4, "disagree": 0, "too_close_to_tell": 2}, "mean_difference": 0.1, "mean_absolute_difference_as_percent_of_the_mean_size": 71.4, "mean_absolute_difference_in_changes_between_members_as_percent_of_their_mean_size": 62.9}}}, {"quantity": "formation energy from the elements at 0 K, with the Fermi level in mid-gap, in eV", "methods_and_checks": ["The guest comes from its element at 0 K, and any atom that it replaces returns to its own, so no compound limits their chemical potentials. The Fermi level is in the middle of HSE06's gap, and each method has its own lowest charge there. The elements have r²SCAN's structures and magnetic orders in each method, but for weak moments and moves worth under 0.05 eV, and any change that r²SCAN found in a larger supercell is added in each. Unless it's noted otherwise, the r²SCAN and rev-vdW-DF2 values are VASP's, shifted by our DFT code's difference from it on single points in r²SCAN. The HSE06 value comes from the same code and supercells as its levels, with no dispersion forces. The rev-vdW-DF2 value comes from single points in VASP on r²SCAN's structures and spins, at each charge within 0.5 eV of the lowest in r²SCAN. HSE06's and rev-vdW-DF2's formation energies haven't been checked against measurements."], "members": [{"member": "H", "r²SCAN+rVV10": 2.45, "rev-vdW-DF2": 2.1}, {"member": "B", "r²SCAN+rVV10": 3.56, "rev-vdW-DF2": 3.15}, {"member": "C", "r²SCAN+rVV10": 3.44, "HSE06": 3.62, "rev-vdW-DF2": 3.0}, {"member": "N", "r²SCAN+rVV10": 1.54, "HSE06": 1.91, "rev-vdW-DF2": 1.13}, {"member": "O", "r²SCAN+rVV10": -0.92, "HSE06": -0.69, "rev-vdW-DF2": -1.28}, {"member": "F", "note": "The charge in mid-gap is +2 in r²SCAN+rVV10, 0 in rev-vdW-DF2.", "r²SCAN+rVV10": -1.75, "rev-vdW-DF2": -1.89}, {"member": "Si", "r²SCAN+rVV10": 1.81, "HSE06": 1.86, "rev-vdW-DF2": 1.6}, {"member": "P", "r²SCAN+rVV10": 0.05, "HSE06": 0.04, "rev-vdW-DF2": -0.01}, {"member": "S", "r²SCAN+rVV10": -0.88, "HSE06": -0.85, "rev-vdW-DF2": -0.94}, {"member": "Cl", "r²SCAN+rVV10": -0.85, "HSE06": -0.68, "rev-vdW-DF2": -0.91}, {"member": "Ge", "r²SCAN+rVV10": 1.55, "HSE06": 1.62, "rev-vdW-DF2": 1.36}, {"member": "Se", "r²SCAN+rVV10": -0.89, "HSE06": -0.91, "rev-vdW-DF2": -0.84}, {"member": "Br", "r²SCAN+rVV10": -0.4, "HSE06": -0.44, "rev-vdW-DF2": -0.4}, {"member": "Sn", "r²SCAN+rVV10": 1.74, "HSE06": 1.87}, {"member": "Sb", "r²SCAN+rVV10": 0.48, "HSE06": 0.47, "rev-vdW-DF2": 0.56}, {"member": "Te", "r²SCAN+rVV10": -0.41, "HSE06": -0.46, "rev-vdW-DF2": -0.29}, {"member": "I", "r²SCAN+rVV10": 0.07, "HSE06": 0.05, "rev-vdW-DF2": 0.09}, {"member": "Bi", "r²SCAN+rVV10": 0.97, "HSE06": 0.97, "rev-vdW-DF2": 0.99}], "agreement": {"margin": 0.1, "all methods": {"on_each_member's_sign": {"agree": 16, "disagree": 0, "too_close_to_tell": 2}, "on_each_pair's_order": {"agree": 138, "disagree": 3, "too_close_to_tell": 9}}, "rev-vdW-DF2 against r²SCAN+rVV10": {"on_each_member's_sign": {"agree": 15, "disagree": 0, "too_close_to_tell": 2}, "on_each_pair's_order": {"agree": 127, "disagree": 0, "too_close_to_tell": 9}, "mean_difference": -0.141, "mean_absolute_difference_as_percent_of_the_mean_size": 13.5, "mean_absolute_difference_in_changes_between_members_as_percent_of_their_mean_size": 12.0}, "HSE06 against r²SCAN+rVV10": {"on_each_member's_sign": {"agree": 13, "disagree": 0, "too_close_to_tell": 2}, "on_each_pair's_order": {"agree": 93, "disagree": 0, "too_close_to_tell": 12}, "mean_difference": 0.072, "mean_absolute_difference_as_percent_of_the_mean_size": 8.6, "mean_absolute_difference_in_changes_between_members_as_percent_of_their_mean_size": 8.9}}}, {"quantity": "its charge with the Fermi level in mid-gap", "methods_and_checks": ["Each member is one guest atom in a supercell at one k-point, corrected for the cell's size, and usually by a larger cell in r²SCAN, which in narrow gaps has four. With VASP its structures were searched for in PBEsol and relaxed in r²SCAN, with rVV10 where that is named. The hybrids HSE06 and DD-RSH-CAM, in our DFT code, start mainly from those and from each other's, and r²SCAN's levels are set against HSE06's band edges, so the three aren't independent. Spin–orbit coupling is left out. Where an element has several sites, members may be on different ones. A value that isn't settled is left out, and the members' own records have further doubts. On 104 measured levels r²SCAN was 14% of the gap off on average, which passed our mark. It missed on 3d metals on a site and in Ge. On 105 measured levels HSE06 was 13% of the gap off on average, which passed our mark. It missed on 3d metals on a site, on interstitials and in Ge. On 98 measured levels DD-RSH-CAM was 16% of the gap off on average, which passed our mark. It missed on 3d metals on a site, on interstitials, in Ge, on single acceptors, on interstitial hydrogen and on 3d metals. The tests of the method as it's run here weren't blind: the calculation, and our rules for which values count, were refined after results on those cases had been seen, though nothing was fitted to them. In earlier blind tests against measurement, all three passed our mark on hydrogen and missed it on single donors, and r²SCAN passed it on 3d metals and missed it on single acceptors. In the tallies, a charge of 0 or two equal charges count as too close to tell."], "members": [{"member": "H", "r²SCAN+rVV10": 2.0}, {"member": "B", "r²SCAN+rVV10": -1.0}, {"member": "C", "r²SCAN+rVV10": -1.0, "HSE06": -1.0, "DD-RSH-CAM": -1.0}, {"member": "N", "r²SCAN+rVV10": 0.0, "HSE06": 0.0, "DD-RSH-CAM": 0.0}, {"member": "O", "r²SCAN+rVV10": 1.0, "HSE06": 1.0, "DD-RSH-CAM": 1.0}, {"member": "F", "r²SCAN+rVV10": 2.0}, {"member": "Si", "r²SCAN+rVV10": -1.0, "HSE06": -1.0, "DD-RSH-CAM": -1.0}, {"member": "P", "r²SCAN+rVV10": 0.0, "HSE06": 0.0, "DD-RSH-CAM": 0.0}, {"member": "S", "r²SCAN+rVV10": 1.0, "HSE06": 1.0, "DD-RSH-CAM": 1.0}, {"member": "Cl", "r²SCAN+rVV10": 2.0, "HSE06": 2.0, "DD-RSH-CAM": 2.0}, {"member": "Ge", "r²SCAN+rVV10": -1.0, "HSE06": -1.0, "DD-RSH-CAM": -1.0}, {"member": "Se", "r²SCAN+rVV10": 1.0, "HSE06": 1.0, "DD-RSH-CAM": 1.0}, {"member": "Br", "r²SCAN+rVV10": 2.0, "HSE06": 2.0, "DD-RSH-CAM": 2.0}, {"member": "Sn", "r²SCAN+rVV10": 0.0, "HSE06": 0.0, "DD-RSH-CAM": 0.0}, {"member": "Sb", "r²SCAN+rVV10": 0.0, "HSE06": 0.0, "DD-RSH-CAM": 0.0}, {"member": "Te", "r²SCAN+rVV10": 1.0, "HSE06": 1.0, "DD-RSH-CAM": 1.0}, {"member": "I", "r²SCAN+rVV10": 2.0, "HSE06": 2.0, "DD-RSH-CAM": 2.0}, {"member": "Bi", "r²SCAN+rVV10": 0.0, "HSE06": 0.0, "DD-RSH-CAM": 0.0}], "agreement": {"all methods": {"on_each_member's_sign": {"agree": 10, "disagree": 0, "too_close_to_tell": 5}, "on_each_pair's_order": {"agree": 83, "disagree": 0, "too_close_to_tell": 22}}, "HSE06 against r²SCAN+rVV10": {"on_each_member's_sign": {"agree": 10, "disagree": 0, "too_close_to_tell": 5}, "on_each_pair's_order": {"agree": 83, "disagree": 0, "too_close_to_tell": 22}, "mean_difference": 0.0, "mean_absolute_difference_as_percent_of_the_mean_size": 0.0, "mean_absolute_difference_in_changes_between_members_as_percent_of_their_mean_size": 0.0}, "DD-RSH-CAM against r²SCAN+rVV10": {"on_each_member's_sign": {"agree": 10, "disagree": 0, "too_close_to_tell": 5}, "on_each_pair's_order": {"agree": 83, "disagree": 0, "too_close_to_tell": 22}, "mean_difference": 0.0, "mean_absolute_difference_as_percent_of_the_mean_size": 0.0, "mean_absolute_difference_in_changes_between_members_as_percent_of_their_mean_size": 0.0}}}, {"quantity": "the distance from the guest to its nearest atom at that charge, in Å", "methods_and_checks": ["It is VASP's, in the first supercell, after a search in PBEsol, and wasn't checked against measurement. Each functional relaxes from the last one's structure, and stops once it's predicted to gain under 8 meV more (16 in r²SCAN, after its first step), so distances may be a few hundredths of an Å off its own minimum, or still the last one's."], "members": [{"member": "H", "r²SCAN+rVV10": 2.06}, {"member": "B", "r²SCAN+rVV10": 2.27}, {"member": "C", "r²SCAN+rVV10": 2.25}, {"member": "N", "r²SCAN+rVV10": 2.28}, {"member": "O", "r²SCAN+rVV10": 2.22}, {"member": "F", "r²SCAN+rVV10": 2.25}, {"member": "Si", "r²SCAN+rVV10": 2.54}, {"member": "P", "r²SCAN+rVV10": 2.57}, {"member": "S", "r²SCAN+rVV10": 2.64}, {"member": "Cl", "r²SCAN+rVV10": 2.78}, {"member": "Ge", "r²SCAN+rVV10": 2.56}, {"member": "Se", "r²SCAN+rVV10": 2.72}, {"member": "Br", "r²SCAN+rVV10": 2.89}, {"member": "Sn", "r²SCAN+rVV10": 2.72}, {"member": "Sb", "r²SCAN+rVV10": 2.75}, {"member": "Te", "r²SCAN+rVV10": 2.84}, {"member": "I", "r²SCAN+rVV10": 2.99}, {"member": "Bi", "r²SCAN+rVV10": 2.79}]}]}